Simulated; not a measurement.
{"formula": "GdYCu2O2Te2", "space_group": "P4mm", "property": "effective masses", "method": {"name": "r²SCAN without spin–orbit coupling or phonons, as the bare bands' conductivity masses, averaged over each edge's carriers at 300 K", "program": "The DFT code and BoltzTraP2 26.3.1", "known_error": "We have no test on magnets, whose masses depend strongly on the functional."}, "notes": ["A carrier's mass is the harmonic mean over directions.", "The distance to the next band is the least at one k-point, among the states within 0.1 eV of the edge.", "Spin–orbit coupling on its heavy atoms can change the masses markedly.", "The moments are held in their order, which a real crystal may have lost at 300 K. Another order, even of nearly the same energy, can halve or double a heavy mass.", "The remaining notes are on the crystal's structure and ground state.", "The gap in r²SCAN is typically 20 to 30% too narrow, by our tests.", "With spin–orbit coupling a gap in r²SCAN is usually too narrow, so it needn't be nearer the real one than the gap without.", "r²SCAN can choose the wrong magnetic order, or give one to a crystal that really has none."], "structure": {"cell": {"a": 4.002, "c": 9.385}, "sites": [["Gd", "1a", 0, 0, 0], ["Y", "1b", 0.5, 0.5, 0.2319], ["Cu", "2c", 0.5, 0, 0.6176], ["O", "2c", 0.5, 0, 0.1196], ["Te", "1a", 0, 0, 0.4328], ["Te", "1b", 0.5, 0.5, 0.802]], "relaxed_in": "r²SCAN", "starting_structure": "a calculated one from the Open Quantum Materials Database"}, "values": {"electron_mass_mₑ": 2.0, "electron_masses_by_direction_mₑ": {"in the ab plane": 3.5, "along c": 1.1}, "electron_density_of_states_mass_mₑ": 4.4, "effective_density_of_conduction_states_at_300_K_per_cm3": 2.3e+20, "distance_to_the_next_conduction_band_of_its_spin_eV": 0.0, "hole_mass_mₑ": 0.54, "hole_masses_by_direction_mₑ": {"in the ab plane": 0.39, "along c": 2.3}, "hole_density_of_states_mass_mₑ": 2.9, "effective_density_of_valence_states_at_300_K_per_cm3": 1.2e+20, "distance_to_the_next_valence_band_of_its_spin_eV": 0.0}, "ground_state": {"method": "r²SCAN", "program": "dft", "energy_above_hull_meV_per_atom": 39, "magnetic_order": "antiferromagnetic"}, "notes_on_the_results": {"notes": ["Two bands of one spin meet at the valence top, to within 5 meV.", "The magnetic cell is twice as large as the crystal's primitive cell. That folds the bands, so the next band can be the same one, brought from another wavevector."]}, "run_times": {"this_property": ["r²SCAN single point with band energies, 6 runs (16 atoms, 128 k-points, spin-polarised): from 34 s (bands at 30 k-points) to 3.1 min (bands at 320 k-points) on 16 vCPUs, summing to 11 min.", "r²SCAN single point with band energies (16 atoms, 128 k-points, bands at 2 k-points, spin-polarised): 62 s on 4 vCPUs (Intel Xeon).", "BoltzTraP2, band interpolation and Boltzmann transport (16 atoms, 30 bands, 647 irreducible k-points): 17 s on 4 vCPUs (AMD EPYC).", "Together these used 3.0 vCPU-hours."]}}